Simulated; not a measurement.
{"material": "a (110) superlattice of perovskite SrTiO₃ and LaAlO₃, with 2 and 2 planes of cations in turn, stress-free", "wanted": "its permittivity, soft modes and gap, as a capacitor's dielectric", "series": ["a (110) superlattice of perovskite SrTiO₃ and another oxide, with 2 and 2 planes of cations in turn, stress-free: that oxide changes", "a (hkl) superlattice of perovskite SrTiO₃ and LaAlO₃, with 2 and 2 planes of cations in turn, stress-free: the layers' plane changes", "a (110) superlattice of perovskite SrTiO₃ and LaAlO₃, stress-free: the number of planes of each changes"], "method": "Plane-wave PAW DFT in VASP 6.6.1 (a patched build, r10), at 0 K and without spin, in a neutral periodic cell, Sr₄La₄Ti₄Al₄O₂₄. It has a cutoff of 600 eV, mostly the GW potentials, a correction for Pulay stress, and 8 k-points, moved a quarter of a step off Γ. The learned potential PET-MAD searched for distortions from 34 shaken starts, and PBEsol relaxed its lowest 3 minima and went on from the lowest. Each functional relaxed the atoms and the lattice itself, and went on downhill wherever a vibration at Γ was unstable, alone or with a strain, whose stiffness was taken from the learned potential. So only distortions with this cell's period were tried. Force constants are by central differences: along all 117 directions in PBEsol, and along the soft and polar ones (14 in r²SCAN+rVV10 and 17 in the LDA) in the others, with PBEsol's between the rest. Optical permittivities and Born charges are by perturbation theory, which VASP doesn't have for meta-GGAs. So each permittivity that is labelled r²SCAN+rVV10 has that functional's structure and forces, but PBEsol's optical part and Born charges on that structure. For fields of 1 MV/cm, the atoms are relaxed at fixed strain under the field's forces on their zero-field Born charges, with the symmetry that the field leaves. Gaps are on a finer mesh through Γ. A hybrid's is for the r²SCAN+rVV10 structure, as PBEsol's gap there plus the hybrid's change from it on a coarse mesh. The dielectric-dependent hybrid is PBE0 with its share of exact exchange set to 1 over PBEsol's mean optical permittivity there.", "definitions": "Permittivities are relative and at fixed strain, for one domain with classical ions at 0 K, and have no part from moving walls, hopping defects or carriers. a, b and c are the conventional axes of the ideal perovskite structure, as this cell deforms them. Where it shears them, values along a, b and c are along the three perpendicular directions that lie nearest to them. A mean is a third of the trace. A numerical range is for every force constant being 0.1 eV/Å² stiffer or softer, and a permittivity is given as over a value where a direction that carries a dipole is too flat to resolve. The permittivity between two fields is the change in electric displacement over the change in field, each applied to the relaxed cell. An axis's soft mode is the lowest transverse vibration that gives at least a tenth of the ions' permittivity along it, or else the one that gives most. Where several give about a tenth, a slight change in the forces can change which that is. A negative frequency is an imaginary one. A polar distortion is one that allows a polarisation which the ions on their ideal sites wouldn't, and may be only a dopant's off-centring. Shifts are from the nearest ideal sites, less the anions' mean shift. Their polarisation has no part from the electrons, and includes that of the atoms that move around a dopant or vacancy, which isn't ferroelectricity. Space groups hold within 0.012 Å, and coordinations are Hoppe's effective ones. A cell's framework is the bonds of the cations on Ti's sites, up to 1.3 times each one's mean length. The cell counts as its phase while it keeps most of the ideal framework's bonds, gains few others, and keeps roughly its shape, so it may be tilted, distorted, or rebuilt around a dopant.", "known_errors": ["Against measurements, where the first method is judged by marks that were set beforehand. In these checks alone, a cell with any polar distortion counts as having a 1/ε of 0, since none of the measured crystals is ferroelectric.", "1/ε of titanates and KTaO₃ at room temperature, in r²SCAN+rVV10, PBEsol and the LDA: 5 values are off by a mean 46%, 61% and 32%, or with signs −43%, −61% and −12% (mark 20%). That misses. Scored again afterwards, with each polar cell's own permittivity: 5 values are off by a mean 36%, 42% and 32%, or with signs −33%, −41% and −12%.", "1/ε of rutile, titanates and BaZrO₃ under 50 K, in r²SCAN+rVV10, PBEsol and the LDA: 6 values are off by a mean 32%, 49% and 31%, or with signs −27%, −49% and −2.7% (mark 20%). That misses.", "1/ε between undoped oxides or their axes, in r²SCAN+rVV10, PBEsol and the LDA: 20 changes are off by 23%, 24% and 26% of their mean size (mark 50%); the sign is right in 20, 20 and 20 of 20 (mark 80%). That passes. Scored again afterwards, with each polar cell's own permittivity: 20 changes are off by 24%, 26% and 26% of their mean size; the sign is right in 20, 19 and 20 of 20.", "Whether a crystal, alloy or strained film is ferroelectric when cold, in r²SCAN+rVV10, PBEsol and the LDA: it's right in 17, 15 and 17 of 19 (mark 80%). That passes.", "SrTiO₃'s permittivity between ±1 MV/cm at room temperature, from a fit that is probably extrapolated, and which of two directions in rutile a field lowers more, in r²SCAN+rVV10, PBEsol and the LDA: 1 value is off by 39%, 54% and 17%, or with signs 39%, 54% and 17% (mark 30%); the sign is right in 1, 1 and 1 of 1 (mark 100%). That misses.", "Undoped oxides' soft modes at room temperature, in r²SCAN+rVV10, PBEsol and the LDA: 11 values are off by a mean 17%, 27% and 15%, or with signs −14%, −27% and −9% (mark 15%). That misses.", "Undoped oxides' lattice constants at room temperature, in r²SCAN+rVV10, PBEsol and the LDA: 12 values are off by a mean 0.2%, 0.3% and 1.2%, or with signs −0.2%, −0.3% and −1.2% (mark 0.5%). That passes.", "Undoped oxides' optical permittivity, which for the first method is PBEsol's on its structure, in r²SCAN+rVV10, PBEsol and the LDA: 7 values are off by a mean 15%, 16% and 15%, or with signs 15%, 16% and 15% (mark 10%). That misses.", "Undoped oxides' gaps, mostly optical ones, in HSE06, the dielectric-dependent hybrid, r²SCAN+rVV10, PBEsol and the LDA: 18 values are off by a mean 8%, 6%, 29%, 42% and 40%, or with signs −2.6%, 3.0%, −29%, −42% and −40% (mark 10%); 11 changes are off by 38%, 20%, 38%, 48% and 43% of their mean size (mark 50%); the sign is right in 10, 11, 10, 9 and 10 of 11 (mark 80%). That passes.", "No superlattice has a check against measurements.", "Undoped SrTiO₃ is slightly ferroelectric here in r²SCAN+rVV10 and PBEsol, but not in the LDA, so a change that undoes this can raise its permittivity. The real crystal isn't polar even when cold, because of its ions' quantum motion, which is left out here.", "A ferroelectric cell's permittivity is that of one frozen domain. So a dopant or strain that makes it more polar can lower it here, and yet raise it at room temperature, by bringing the Curie point nearer. No such permittivity has a check against measurements.", "A finer k-mesh moved a soft mode's force constant by up to 0.1 eV/Å² in rutile, anatase and SrTiO₃, which is about 3% of a permittivity of 100, and 30% of one of 1,000. Equivalent axes can differ by as much. Four cases were repeated whole on finer meshes, which moved their gaps by under 1%.", "In the first 63 repeats in Quantum ESPRESSO, with other potentials, PBEsol's 1/ε differed by a median 3%. Soft crystals differed more: KTaO₃'s permittivity was about 330 here and 2,500 there, and BaO's 109 and 75.", "The learned potential slightly favours polar forms. Of the first 135 cells that were searched again from another seed, two ended lower, by 1 and 4 meV per formula unit. "], "static_permittivity_normal_to_the_layers": {"r²SCAN+rVV10": 47.1, "PBEsol": 51.6, "LDA": 43.4}, "static_permittivity_along_a_b_c": {"r²SCAN+rVV10": [43.4, 43.3, 58.4], "PBEsol": [46.8, 46.7, 65.8], "LDA": [41.3, 39.8, 53.9]}, "mean_static_permittivity": {"r²SCAN+rVV10": 48.4, "PBEsol": 53.1, "LDA": 45.0}, "principal_static_permittivities": {"r²SCAN+rVV10": [39.7, 47.1, 58.4], "PBEsol": [41.8, 51.6, 65.8], "LDA": [37.7, 43.5, 53.9]}, "optical_permittivity_along_a_b_c": {"PBEsol on the r²SCAN+rVV10 structure": [5.4, 5.4, 5.45], "PBEsol": [5.37, 5.38, 5.43], "LDA": [5.34, 5.42, 5.41]}, "normal to the layers": {"static_permittivity's_numerical_range": {"r²SCAN+rVV10": [46.1, 48.1], "PBEsol": [50.3, 52.9], "LDA": [42.6, 44.3]}, "permittivity_between_fields_of_±1_MV_per_cm": {"r²SCAN+rVV10": 47.0, "PBEsol": 51.4, "LDA": 43.3}, "polarisation_gained_in_each_field_uC_per_cm2": {"r²SCAN+rVV10": [4.07, 4.07], "PBEsol": [4.47, 4.47], "LDA": [3.74, 3.74]}, "energy_stored_in_each_field_J_per_cm3": {"r²SCAN+rVV10": [2.03, 2.03], "PBEsol": [2.23, 2.23], "LDA": [1.87, 1.87]}}, "soft_mode_along_a_b_c_per_cm": {"r²SCAN+rVV10": [156, 156, 157], "PBEsol": [139, 139, 149], "LDA": [161, 185, 159]}, "its_share_of_the_ions'_permittivity": {"r²SCAN+rVV10": [0.26, 0.24, 0.69], "PBEsol": [0.1, 0.11, 0.73], "LDA": [0.39, 0.31, 0.62]}, "the_cell's_lowest_and_highest_optical_vibration_per_cm": {"PBEsol": [38, 823]}, "gap_eV": {"r²SCAN+rVV10": 2.78, "PBEsol": 2.45, "LDA": 2.44, "HSE06": 3.93, "dielectric-dependent hybrid": 4.08}, "dielectric-dependent_hybrid's_share_of_exact_exchange": 0.185, "space_group": {"r²SCAN+rVV10": "P2/m", "PBEsol": "P2/m", "LDA": "P2/m"}, "a_b_c_A": {"r²SCAN+rVV10": [3.835, 3.838, 3.846], "PBEsol": [3.833, 3.836, 3.838], "LDA": [3.788, 3.816, 3.803]}, "angles_deg": {"r²SCAN+rVV10": [90.0, 90.0, 90.0], "PBEsol": [90.0, 90.0, 90.1], "LDA": [90.0, 90.0, 89.9]}, "volume_per_formula_unit_A3": {"r²SCAN+rVV10": 56.61, "PBEsol": 56.43, "LDA": 54.98}, "mean_polar_shift_of_Ti_along_a_b_c_A": {"r²SCAN+rVV10": [0.0, 0.0, 0.0], "PBEsol": [0.0, 0.0, 0.0], "LDA": [0.0, 0.0, 0.0]}, "mean_angle_at_the_anions_that_join_octahedra_deg": {"r²SCAN+rVV10": 171.1, "PBEsol": 168.8, "LDA": 169.9}, "what_explains_them_in_r²SCAN+rVV10": {"by_element": {"Sr": {"mean_bond_A": 2.717, "shortest_bond_A": 2.559, "coordination": 11.4, "largest_shift_A": 0.05, "mean_PBEsol_born_charge_along_a_b_c_e": [2.56, 2.57, 2.56]}, "La": {"mean_bond_A": 2.662, "shortest_bond_A": 2.508, "coordination": 11.2, "largest_shift_A": 0.06, "mean_PBEsol_born_charge_along_a_b_c_e": [4.47, 4.49, 4.31]}, "Ti": {"mean_bond_A": 1.94, "shortest_bond_A": 1.93, "coordination": 6.0, "largest_shift_A": 0.03, "mean_PBEsol_born_charge_along_a_b_c_e": [6.15, 6.15, 7.07]}, "Al": {"mean_bond_A": 1.911, "shortest_bond_A": 1.894, "coordination": 6.0, "largest_shift_A": 0.02, "mean_PBEsol_born_charge_along_a_b_c_e": [3.44, 3.44, 2.95]}, "O": {"largest_shift_A": 0.21, "mean_PBEsol_born_charge_along_a_b_c_e": [-2.77, -2.78, -2.82]}}, "framework's_bonds": {"ideal": 48, "lost": 0, "new": 0}, "valence_edge": {"over_the_mean_potential_at_the_oxygen_cores_eV": 122.04, "elements'_shares": {"O": 0.97}}, "conduction_edge": {"over_the_mean_potential_at_the_oxygen_cores_eV": 124.82, "elements'_shares": {"Ti": 0.87, "O": 0.1}}}, "changes": {"from": "perovskite SrTiO₃, stress-free", "1000 over the mean static permittivity": {"r²SCAN+rVV10": 19.2, "PBEsol": 15.7, "LDA": 20.7, "methods_agree_on_the_sign": "yes"}, "the gap, in eV": {"r²SCAN+rVV10": 0.4, "PBEsol": 0.33, "LDA": 0.46, "HSE06": 0.44, "dielectric-dependent hybrid": 0.66, "methods_agree_on_the_sign": "yes"}}, "r²SCAN+rVV10_structure": {"cell_A": [[3.834, -3.837, 0.0], [0.0, 0.0, 7.693], [-7.672, -7.677, 0.0]], "fractional_positions": {"Sr": "0.4980 0.0000 0.7454; 0.5018 0.5000 0.7452; 0.0020 0.0000 0.0046; 0.9982 0.5000 0.0048", "La": "0.9992 0.0000 0.4946; 0.0007 0.5000 0.4945; 0.5008 0.0000 0.2554; 0.4993 0.5000 0.2555", "Ti": "0.9999 0.2500 0.7468; 0.9999 0.7500 0.7468; 0.5001 0.2500 0.0032; 0.5001 0.7500 0.0032", "Al": "0.4999 0.2500 0.4977; 0.4999 0.7500 0.4977; 0.0001 0.2500 0.2523; 0.0001 0.7500 0.2523", "O": "0.9698 0.0000 0.7451; 0.2500 0.2362 0.8750; 0.0302 0.5000 0.7425; 0.2500 0.7638 0.8750; 0.7500 0.2663 0.8750; 0.7500 0.7337 0.8750; 0.5368 0.0000 0.4927; 0.2494 0.2324 0.6187; 0.7505 0.2655 0.6187; 0.4631 0.5000 0.4944; 0.2494 0.7676 0.6187; 0.7505 0.7345 0.6187; 0.9632 0.0000 0.2573; 0.2500 0.2322 0.3750; 0.0369 0.5000 0.2556; 0.2500 0.7678 0.3750; 0.7500 0.2694 0.3750; 0.7500 0.7306 0.3750; 0.5302 0.0000 0.0049; 0.2506 0.2324 0.1313; 0.7495 0.2655 0.1313; 0.4698 0.5000 0.0075; 0.2506 0.7676 0.1313; 0.7495 0.7345 0.1313"}}, "run_times": ["a search with the learned potential PET-MAD, 3 runs (20 to 40 atoms): 97 to 177 s each on 16 vCPUs (AMD EPYC).", "PBEsol relaxation in VASP, 4 runs (40 atoms): 342 to 1,285 s each on 32 vCPUs (AMD EPYC, Intel Xeon).", "PBEsol forces on displaced atoms in VASP, 4 runs (40 atoms): 1,001 to 1,559 s each on 32 vCPUs (AMD EPYC, Intel Xeon).", "r²SCAN+rVV10 relaxation in VASP (40 atoms): 900 s on 32 vCPUs (AMD EPYC).", "PBEsol permittivity and Born charges by perturbation theory in VASP, 2 runs (40 atoms): 2,159 to 2,469 s each on 32 vCPUs (AMD EPYC, Intel Xeon).", "r²SCAN+rVV10 forces on displaced atoms in VASP, 4 runs (40 atoms): 689 to 1,054 s each on 32 vCPUs (AMD EPYC, Intel Xeon).", "r²SCAN+rVV10 relaxation under constant forces in VASP (40 atoms): 1,127 s on 32 vCPUs (AMD EPYC).", "r²SCAN+rVV10 levels on a fine mesh in VASP (40 atoms): 415 s on 32 vCPUs (AMD EPYC).", "PBEsol relaxation under constant forces in VASP (40 atoms): 330 s on 32 vCPUs (AMD EPYC).", "PBEsol levels on a fine mesh in VASP, 2 runs (40 atoms): 283 to 399 s each on 32 vCPUs (Intel Xeon).", "LDA relaxation in VASP (40 atoms): 876 s on 32 vCPUs (AMD EPYC).", "LDA forces on displaced atoms in VASP, 4 runs (40 atoms): 144 to 908 s each on 32 vCPUs (AMD EPYC, Intel Xeon).", "LDA permittivity and Born charges by perturbation theory in VASP (40 atoms): 2,226 s on 32 vCPUs (AMD EPYC).", "LDA relaxation under constant forces in VASP (40 atoms): 477 s on 32 vCPUs (AMD EPYC).", "LDA levels on a fine mesh in VASP (40 atoms): 220 s on 32 vCPUs (AMD EPYC).", "HSE06 single point in VASP, 3 runs (20 to 40 atoms): 255 to 541 s each on 32 vCPUs (AMD EPYC, Intel Xeon).", "dielectric-dependent hybrid single point in VASP (40 atoms): 594 s on 32 vCPUs (AMD EPYC).", "PBEsol relaxation in VASP, 6 runs (20 atoms): 97 to 380 s each on 16 vCPUs (AMD EPYC, Intel Xeon).", "PBEsol forces on displaced atoms in VASP, 4 runs (20 atoms): 868 to 1,289 s each on 16 vCPUs (AMD EPYC, Intel Xeon).", "r²SCAN+rVV10 relaxation in VASP, 3 runs (20 atoms): 293 to 1,237 s each on 16 vCPUs (AMD EPYC).", "PBEsol permittivity and Born charges by perturbation theory in VASP, 2 runs (20 atoms): 805 to 1,308 s each on 16 vCPUs (AMD EPYC).", "r²SCAN+rVV10 forces on displaced atoms in VASP, 5 runs (20 atoms): 537 to 840 s each on 16 vCPUs (AMD EPYC).", "LDA relaxation in VASP, 2 runs (20 atoms): 229 to 856 s each on 16 vCPUs (AMD EPYC).", "LDA forces on displaced atoms in VASP, 3 runs (20 atoms): 135 to 360 s each on 16 vCPUs (AMD EPYC).", "PBEsol levels on a fine mesh in VASP, 2 runs (20 atoms): 130 to 176 s each on 16 vCPUs (AMD EPYC)."]}